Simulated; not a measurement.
{"formula": "Hf3Zr3RhBi2", "space_group": "P-62m", "property": "relaxed structure and formation energy", "method": {"name": "r²SCAN", "program": "our DFT code", "known_error": "On compounds other than oxides and halides in our tests, it missed measured formation enthalpies by 0.06 eV per atom and volumes by 1.6% on average. Its competing phases and elements may have used any of our builds. Put on one zero, their energies agreed within 0.13 meV per atom in nine of ten, but about one magnetic run in fifty ended in another state."}, "notes": ["A learned potential took the relaxation's first steps, and DFT finished it. No distortion of lower symmetry was looked for, except any that an order of spins or orbitals brings, so the crystal may be unstable against one.", "The values with spin–orbit coupling rest on a further run, with no atom moved. All the others leave it out. In our tests on six compounds, our DFT code and VASP differed by 0.01 eV per atom on average in the coupling's effect on the formation energy.", "The hull is built from a list of measured and predicted phases of these elements, in the same method. Most of those were relaxed by a learned potential and then loosely by DFT, which in a few left the potential's cell as it was.", "In our tests the cohesive energies of 22 transition metals missed by 0.4 eV per atom on average, and a compound carries its elements' errors in proportion.", "Without spin–orbit coupling, which lowers free atoms of Tl, Pb, Bi and Po, the cohesive energy is too high.", "The states at the Fermi level are averaged over about 0.1 eV.", "The formation energy is relative to hcp Hf, ω-Zr (lower in r²SCAN than its usual form), fcc Rh and rhombohedral Bi.", "Our list of phases has no other structure of this formula, so none was compared."], "structure": {"cell": {"a": 7.928, "c": 3.67}, "sites": [["Hf", "3f", 0.2417, 0, 0], ["Zr", "3g", 0.6009, 0, 0.5], ["Rh", "1b", 0, 0, 0.5], ["Bi", "2c", "1/3", "2/3", 0]], "relaxed_in": "r²SCAN", "before_relaxation": {"source": "a calculated one from the Open Quantum Materials Database", "space_group": "P-62m", "cell": {"a": 7.968, "c": 3.658}, "sites": [["Hf", "3f", 0.2426, 0, 0], ["Zr", "3g", 0.6028, 0, 0.5], ["Rh", "1b", 0, 0, 0.5], ["Bi", "2c", "1/3", "2/3", 0]]}}, "values": {"formation_energy_eV_per_atom": -0.498, "energy_above_hull_meV_per_atom": 0, "cohesive_energy_eV_per_atom": 5.63, "band_gap_eV": 0.0, "states_at_fermi_level_per_eV_per_atom": 0.6, "unenhanced_sommerfeld_coefficient_mJ_per_K2_per_mol_of_atoms": 1.42, "density_g_per_cm3": 11.06, "volume_Å3_per_atom": 22.2, "magnetic_order": "none", "formation_energy_with_spin_orbit_eV_per_atom": -0.479, "band_gap_with_spin_orbit_eV": 0.0, "states_at_fermi_level_with_spin_orbit_per_eV_per_atom": 0.61, "dimensions_of_bonding": 3, "is_polar": false, "nearest_neighbours_Å": {"Hf–Rh": 2.65, "Zr–Bi": 3.04}, "neighbours": {"Hf": "2 Rh at 2.65 Å (88° apart), 2 Bi at 3.07 Å, 6 Zr (4 at 3.31 and 2 at 3.39 Å) and 4 Hf (2 at 3.32 and 2 at 3.67 Å)", "Zr": "4 Bi at 3.04 Å, 1 Rh at 3.16 Å, 6 Hf (4 at 3.31 and 2 at 3.39 Å) and 2 Zr at 3.67 Å", "Rh": "6 Hf at 2.65 Å and 3 Zr at 3.16 Å", "Bi": "6 Zr at 3.04 Å and 3 Hf at 3.07 Å"}, "shortest_distances_of_other_pairs_Å": {"Rh–Rh": 3.67, "Bi–Bi": 3.67}, "lowest_mixture_of_other_formulas": [{"formula": "Zr10Bi7", "space_group": "P-31m", "share_of_atoms": 0.472, "formation_energy_eV_per_atom": -0.463, "structure_is_by_analogy": true}, {"formula": "Hf2Rh", "space_group": "Fd-3m", "share_of_atoms": 0.333, "formation_energy_eV_per_atom": -0.639, "structure_is_from": "the Materials Project"}, {"formula": "Hf", "share_of_atoms": 0.111}, {"formula": "Zr2Bi", "space_group": "I4/mmm", "share_of_atoms": 0.083, "formation_energy_eV_per_atom": -0.416, "structure_is_by_analogy": true}], "energy_above_that_mixture_meV_per_atom": -32}, "notes_on_the_results": {"notes": ["The relaxed crystal is itself among the listed phases, one from OQMD.", "No lower state came from starting with parallel or opposed spins."]}, "run_times": {"relaxation_and_ground_state": ["The learned potential PET-MAD, first guess at the structure, which DFT may not use (9 atoms): 16 s on 4 vCPUs (Intel Xeon).", "Our DFT code, r²SCAN single point, 8 runs (9 atoms): from 13 s (250 k-points, light settings) to 65 s (250 k-points, spin-polarised, light settings) on 4 vCPUs (AMD EPYC), summing to 4.2 min.", "Our DFT code, r²SCAN single point, 4 runs (18 atoms, spin-polarised, light settings): from 20 s (5×5×5 k-mesh) to 47 s (180 k-points) on 16 vCPUs (AMD EPYC), summing to 2.5 min.", "Our DFT code, r²SCAN relaxation (9 atoms, 250 k-points, 6 steps): 45 s on 4 vCPUs (AMD EPYC).", "Our DFT code, r²SCAN single point with band energies (9 atoms, 275 k-points, bands at 132 k-points): 14 s on 16 vCPUs (AMD EPYC).", "Our DFT code, r²SCAN single point with density of states (9 atoms, 128 k-points, 1,024-point k-mesh for the density of states): 31 s on 4 vCPUs (AMD EPYC).", "Our DFT code, r²SCAN+SOC single point with density of states (9 atoms, 128 k-points, 1,024-point k-mesh for the density of states): 37 s on 16 vCPUs (AMD EPYC).", "Together these used 77 vCPU-minutes."]}}